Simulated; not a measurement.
{"formula": "Cs2Ac2NpSe6", "space_group": "C2/m", "property": "electric field gradients and quadrupole couplings", "method": {"name": "r²SCAN+rVV10", "program": "dft", "known_error": "In our tests on 74 crystals, none a known magnet or with a U, 83 quadrupole couplings lay typically 10% from the measured ones, but small ones can be far off, and in four salts with nearly degenerate d orbitals Fe's Mössbauer splittings were mostly 1.6 to 3 times too large."}, "notes": ["The gradients are for atoms at rest. Vzz is the tensor's principal value of largest size. A coupling is the size of eQVzz/h, for the isotope's tabulated quadrupole moment Q (Stone, IAEA, INDC(NDS)-0833, 2021). A site's number counts its element's sites in the structure's order.", "Spin–orbit coupling is left out, which can move the gradients at and beside Np. In our tests it moved some heavy elements' by next to nothing, and Bi's in Bi₂Se₃ by over half.", "We haven't compared a gradient at Ac with measurement, so the known error doesn't cover it.", "The gradients are those of the magnetic state, whose order, uneven filling of the orbitals or slight distortion can give a site a gradient or an asymmetry that the structure's symmetry forbids. Where it makes a site's atoms differ, the largest is given. An NQR line leaves out the hyperfine field of that order, which would split it.", "The remaining notes are on the crystal's structure and ground state.", "A partly filled 5f shell has several states in r²SCAN, and a calculation can end in one that is up to 0.1 eV per atom above the lowest, with another gap and another ranking of the magnetic orders.", "The ground state's moments on neptunium are the spins alone, without the orbital moments that spin–orbit coupling brings. The real moments on neptunium, and their order, may be quite different, or they may vanish.", "r²SCAN puts the filled 5f levels of neptunium too high and the empty ones too low, so the real gap may be much wider than r²SCAN's.", "With spin–orbit coupling a gap in r²SCAN+rVV10 is usually too narrow, so it needn't be nearer the real one than the gap without.", "r²SCAN+rVV10 can choose the wrong magnetic order, or give one to a crystal that really has none."], "caution": "The crystal's structure or ground state is in some doubt; see the notes after the results.", "values": {"sites": {"Cs": {"Vzz_1e21_V_per_m2": -8.33, "asymmetry": 0.21, "Vzz_axis": "at 47° to its shortest bond (to Se)", "isotope": "133Cs", "quadrupole_coupling_size_MHz": 0.691, "highest_NQR_line_MHz": 0.147}, "Ac": {"Vzz_1e21_V_per_m2": 14.7, "asymmetry": 0.03}, "Np": {"Vzz_1e21_V_per_m2": null}, "Se1": {"Vzz_1e21_V_per_m2": 1.9, "asymmetry": 0.21}, "Se2": {"Vzz_1e21_V_per_m2": 2.67, "asymmetry": 0.29}}}, "structure": {"cell": {"a": 7.744, "b": 13.252, "c": 8.821, "beta": 107.38}, "sites": [["Cs", "4g", 0, 0.1724, 0], ["Ac", "4h", 0, 0.3343, 0.5], ["Np", "2c", 0, 0, 0.5], ["Se", "4i", 0.24, 0, 0.3106], ["Se", "8j", 0.2191, 0.155, 0.6894]], "relaxed_in": "r²SCAN+rVV10", "starting_structure": "a calculated one from the Alexandria database"}, "ground_state": {"method": "r²SCAN+rVV10", "program": "dft", "energy_above_hull_meV_per_atom": 45, "magnetic_order": "antiferromagnetic"}, "notes_on_the_results": {"notes": ["In 10²¹ V/m², Vzz comes out as +8.4 (asymmetry 0.39) at Np. That isn't given as a value, since the f shell may be partly filled, and this calculation can't be relied on for which of its orbitals are filled.", "The remaining notes are on the crystal's structure and ground state.", "The ground state's band edges weren't searched for again with spin–orbit coupling, so its gap with that may be too wide."]}, "run_times": {"this_property": ["r²SCAN+rVV10 single point with electric field gradients (22 atoms, 60 k-points, spin-polarised): 3.7 min on 32 vCPUs (AMD EPYC)."]}}